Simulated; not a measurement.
{"formula": "Na2RaCoV2O8", "space_group": "P-3", "property": "effective masses", "method": {"name": "r²SCAN+U without spin–orbit coupling or phonons, as the bare bands' conductivity masses, averaged over each edge's carriers at 300 K", "program": "The DFT code and BoltzTraP2 26.3.1"}, "notes": ["A carrier's mass is the harmonic mean over directions.", "The distance to the next band is the least at one k-point, among the states within 0.1 eV of the edge.", "The masses are averaged over magnetic domains.", "A density-of-states mass is that of one band with both spins which would hold as many carriers.", "The moments are held in their order, which a real crystal may have lost at 300 K. Another order, even of nearly the same energy, can halve or double a heavy mass.", "These masses can depend strongly on the U, and with the same U two codes differed by a quarter in one of our tests. Real carriers in such a crystal may hop as small polarons, which are left out.", "The remaining notes are on the crystal's structure and ground state.", "Nearly all the compounds of Ra from which the hull is built are copies of like elements' compounds, so a missing competing phase is likelier than usual.", "In our tests on oxides, the gap in r²SCAN with a U missed measured ones by 0.5 eV on average, and was about as often too wide as too narrow.", "r²SCAN+U can choose the wrong magnetic order, or give one to a crystal that really has none.", "With a U, an order of the d orbitals can distort a crystal far more than it really does."], "caution": "Some of these results are doubtful; see the notes after them.", "values": {"electron_mass_mₑ": 3.0, "electron_masses_by_direction_mₑ": {"in the ab plane": 2.1, "along c": 18}, "electron_density_of_states_mass_mₑ": 2.1, "effective_density_of_conduction_states_at_300_K_per_cm3": 7.6e+19, "conduction_bottom_at": "Γ", "distance_to_the_next_conduction_band_of_its_spin_eV": 0.43, "distance_to_the_conduction_bottom_of_the_other_spin_eV": 0.43, "hole_mass_mₑ": 4.0, "hole_masses_by_direction_mₑ": {"in the ab plane": 3.5, "along c": 5.8}, "hole_density_of_states_mass_mₑ": 2.6, "effective_density_of_valence_states_at_300_K_per_cm3": 1.1e+20, "valence_top_at": "L", "distance_to_the_next_valence_band_of_its_spin_eV": 0.09, "distance_to_the_valence_top_of_the_other_spin_eV": 0.53}, "structure": {"cell": {"a": 5.543, "c": 7.161}, "sites": [["Na", "2d", "1/3", "2/3", 0.3282], ["Ra", "1a", 0, 0, 0], ["Co", "1b", 0, 0, 0.5], ["V", "2d", "1/3", "2/3", 0.7566], ["O", "2d", "1/3", "2/3", 0.9924], ["O", "6g", 0.0989, 0.3401, 0.6745]], "relaxed_in": "r²SCAN+U (U = 2.3 eV on Co and 1 eV on V)", "starting_structure": "a guess, made by putting other elements into another crystal's structure, with its cell estimated from like compounds, by learned potentials and a fit to DFT's volumes"}, "ground_state": {"method": "r²SCAN+U", "program": "dft", "energy_above_hull_meV_per_atom": 0, "magnetic_order": "ferromagnetic", "kind_of_order_is_decided_in_this_method": false}, "notes_on_the_results": {"notes": ["The remaining notes are on the crystal's structure and ground state.", "The crystal's relaxation began in space group P-3m1 with 14 atoms in the primitive cell, and didn't keep that symmetry.", "The magnetic order is undecided, since the lowest states are too close to rank with confidence.", "The gap depends on the order: in r²SCAN+U and on the same k-points, another state, with opposed spins and no net moment, has a gap that is 0.06 eV wider."], "on_the_method": {"known_error": "We have no test on magnets or on bands as narrow as its electrons' and holes', whose masses depend strongly on the functional and the U, and whose real carriers often hop as small polarons."}}, "run_times": {"this_property": ["r²SCAN+U single point with band energies, 4 runs (14 atoms, 224 k-points, spin-polarised): from 82 s (bands at 162 k-points) to 2.4 min (bands at 320 k-points) on 16 vCPUs (Intel Xeon), summing to 7.8 min.", "BoltzTraP2, band interpolation and Boltzmann transport (14 atoms, 5 bands, 415 irreducible k-points): 5 s on 4 vCPUs (AMD EPYC).", "Together these used 2.1 vCPU-hours."]}}